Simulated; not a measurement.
{"series": "Core levels after a step on several surfaces: first Ti(OiPr)₄ binds at X–H and loses OiPr as iPrOH; and in this step the grafted group loses OiPr as iPrOH to another X–H", "what_changes": "the surface", "about": "These values are gathered from the members' own records, and the series may have further members that aren't given here. A pair of members is compared in the methods that have both. The methods disagree on it if two put it in opposite orders, each by more than any stated margin, and it's otherwise too close to tell if one is within that margin. Signs are counted likewise. A percentage is null where the mean size is within the margin. Agreement between methods doesn't show that they're right.", "quantities": [{"quantity": "Ti 2p3/2 binding energy from the clean face's vacuum level, in eV", "methods_and_checks": ["Plane-wave PAW DFT in VASP 6.6.1, as the difference of total energies with and without a core hole, corrected on a surface for the hole's periodic images. Each functional takes the same structure, which r²SCAN+rVV10 in our DFT code relaxed, mostly from a learned potential's proposal. Each element's binding energies are tied to one measured line, so the functionals' agreement on their size shows little, and it's their changes between members that test them. The runs have a frozen core, and on our test molecules r²SCAN's 2p shifts of Al, Si, P and S were on average 6 to 7% larger than all-electron PySCF's, by up to 0.6 eV, and some metals' were off by as large a share or more. A small shift whose initial- and final-state parts nearly cancel can be off by a larger one. A member with unlike atoms of an element gives the sort that its note names. Unless the quantity names an element, that atom can be of another element from one member to the next, as the one that binds comes first. Outside metals each face has its own zero, its vacuum level, so a change of binding energy between faces includes that of their potentials, and spectra wouldn't show it as it stands. Members can differ in their site and coverage, and their own records have the known errors."], "members": [{"member": "amorphous InGaZnO₄ with 6.9 OH per nm²", "note": "2p3/2 of Ti in C6H14O2Ti, bonded to 2 O, and to 2 O of the surface; its sort is unchecked against measurements", "r²SCAN": 461.76, "HSE06": 461.96, "PBEsol": 461.39}, {"member": "hydroxylated monoclinic HfO₂(-111), with 2.3 terminal OH and 2.3 bridging OH per nm²", "note": "2p3/2 of Ti in C6H14O2Ti, bonded to 2 O, and to 3 O of the surface; its sort is unchecked against measurements", "r²SCAN": 462.18, "HSE06": 462.36, "PBEsol": 461.82}], "agreement": {"margin": 0.1, "all methods": {"on_each_member's_sign": {"agree": 2, "disagree": 0}, "on_each_pair's_order": {"agree": 1, "disagree": 0}}, "HSE06 against r²SCAN": {"on_each_member's_sign": {"agree": 2, "disagree": 0}, "on_each_pair's_order": {"agree": 1, "disagree": 0}, "mean_difference": 0.19, "mean_absolute_difference_as_percent_of_the_mean_size": 0.0, "mean_absolute_difference_in_changes_between_members_as_percent_of_their_mean_size": 4.8}, "PBEsol against r²SCAN": {"on_each_member's_sign": {"agree": 2, "disagree": 0}, "on_each_pair's_order": {"agree": 1, "disagree": 0}, "mean_difference": -0.365, "mean_absolute_difference_as_percent_of_the_mean_size": 0.1, "mean_absolute_difference_in_changes_between_members_as_percent_of_their_mean_size": 2.4}}}, {"quantity": "O 1s binding energy from the clean face's vacuum level, in eV", "methods_and_checks": ["Plane-wave PAW DFT in VASP 6.6.1, as the difference of total energies with and without a core hole, corrected on a surface for the hole's periodic images. Each functional takes the same structure, which r²SCAN+rVV10 in our DFT code relaxed, mostly from a learned potential's proposal. Each element's binding energies are tied to one measured line, so the functionals' agreement on their size shows little, and it's their changes between members that test them. The runs have a frozen core, and on our test molecules r²SCAN's 2p shifts of Al, Si, P and S were on average 6 to 7% larger than all-electron PySCF's, by up to 0.6 eV, and some metals' were off by as large a share or more. A small shift whose initial- and final-state parts nearly cancel can be off by a larger one. A member with unlike atoms of an element gives the sort that its note names. Unless the quantity names an element, that atom can be of another element from one member to the next, as the one that binds comes first. Outside metals each face has its own zero, its vacuum level, so a change of binding energy between faces includes that of their potentials, and spectra wouldn't show it as it stands. Members can differ in their site and coverage, and their own records have the known errors."], "members": [{"member": "amorphous InGaZnO₄ with 6.9 OH per nm²", "note": "1s of O in C6H14O2Ti, bonded to C and Ti; its sort is unchecked against measurements", "r²SCAN": 535.8, "HSE06": 535.85, "PBEsol": 535.84}, {"member": "hydroxylated monoclinic HfO₂(-111), with 2.3 terminal OH and 2.3 bridging OH per nm²", "note": "1s of O in C6H14O2Ti, bonded to C and Ti, and to Hf of the surface; its sort is unchecked against measurements", "r²SCAN": 535.92, "HSE06": 535.95, "PBEsol": 536.03}], "agreement": {"margin": 0.1, "all methods": {"on_each_member's_sign": {"agree": 2, "disagree": 0}, "on_each_pair's_order": {"agree": 0, "disagree": 0, "too_close_to_tell": 1}}, "HSE06 against r²SCAN": {"on_each_member's_sign": {"agree": 2, "disagree": 0}, "on_each_pair's_order": {"agree": 0, "disagree": 0, "too_close_to_tell": 1}, "mean_difference": 0.04, "mean_absolute_difference_as_percent_of_the_mean_size": 0.0, "mean_absolute_difference_in_changes_between_members_as_percent_of_their_mean_size": 16.7}, "PBEsol against r²SCAN": {"on_each_member's_sign": {"agree": 2, "disagree": 0}, "on_each_pair's_order": {"agree": 1, "disagree": 0}, "mean_difference": 0.075, "mean_absolute_difference_as_percent_of_the_mean_size": 0.0, "mean_absolute_difference_in_changes_between_members_as_percent_of_their_mean_size": 58.3}}}, {"quantity": "C 1s binding energy from the clean face's vacuum level, in eV", "methods_and_checks": ["Plane-wave PAW DFT in VASP 6.6.1, as the difference of total energies with and without a core hole, corrected on a surface for the hole's periodic images. Each functional takes the same structure, which r²SCAN+rVV10 in our DFT code relaxed, mostly from a learned potential's proposal. Each element's binding energies are tied to one measured line, so the functionals' agreement on their size shows little, and it's their changes between members that test them. The runs have a frozen core, and on our test molecules r²SCAN's 2p shifts of Al, Si, P and S were on average 6 to 7% larger than all-electron PySCF's, by up to 0.6 eV, and some metals' were off by as large a share or more. A small shift whose initial- and final-state parts nearly cancel can be off by a larger one. A member with unlike atoms of an element gives the sort that its note names. Unless the quantity names an element, that atom can be of another element from one member to the next, as the one that binds comes first. Outside metals each face has its own zero, its vacuum level, so a change of binding energy between faces includes that of their potentials, and spectra wouldn't show it as it stands. Members can differ in their site and coverage, and their own records have the known errors."], "members": [{"member": "amorphous InGaZnO₄ with 6.9 OH per nm²", "note": "1s of C in C6H14O2Ti, bonded to H, O and 2 C; its sort is unchecked against measurements", "r²SCAN": 291.28, "HSE06": 291.39, "PBEsol": 291.24}, {"member": "hydroxylated monoclinic HfO₂(-111), with 2.3 terminal OH and 2.3 bridging OH per nm²", "note": "1s of C in C6H14O2Ti, bonded to H, O and 2 C; the mean of 1 at 290.85 and 1 at 291.65 in r²SCAN; its sort is unchecked against measurements", "r²SCAN": 291.25, "HSE06": 291.32, "PBEsol": 291.25}], "agreement": {"margin": 0.1, "all methods": {"on_each_member's_sign": {"agree": 2, "disagree": 0}, "on_each_pair's_order": {"agree": 0, "disagree": 0, "too_close_to_tell": 1}}, "HSE06 against r²SCAN": {"on_each_member's_sign": {"agree": 2, "disagree": 0}, "on_each_pair's_order": {"agree": 0, "disagree": 0, "too_close_to_tell": 1}, "mean_difference": 0.09, "mean_absolute_difference_as_percent_of_the_mean_size": 0.0, "mean_absolute_difference_in_changes_between_members_as_percent_of_their_mean_size": null}, "PBEsol against r²SCAN": {"on_each_member's_sign": {"agree": 2, "disagree": 0}, "on_each_pair's_order": {"agree": 0, "disagree": 0, "too_close_to_tell": 1}, "mean_difference": -0.02, "mean_absolute_difference_as_percent_of_the_mean_size": 0.0, "mean_absolute_difference_in_changes_between_members_as_percent_of_their_mean_size": null}}}, {"quantity": "shift from the substrate's own line, of a surface atom that the species has changed, in eV", "methods_and_checks": ["Plane-wave PAW DFT in VASP 6.6.1, as the difference of total energies with and without a core hole, corrected on a surface for the hole's periodic images. Each functional takes the same structure, which r²SCAN+rVV10 in our DFT code relaxed, mostly from a learned potential's proposal. Each element's binding energies are tied to one measured line, so the functionals' agreement on their size shows little, and it's their changes between members that test them. The runs have a frozen core, and on our test molecules r²SCAN's 2p shifts of Al, Si, P and S were on average 6 to 7% larger than all-electron PySCF's, by up to 0.6 eV, and some metals' were off by as large a share or more. A small shift whose initial- and final-state parts nearly cancel can be off by a larger one. A member with unlike atoms of an element gives the sort that its note names. Unless the quantity names an element, that atom can be of another element from one member to the next, as the one that binds comes first. Outside metals each face has its own zero, its vacuum level, so a change of binding energy between faces includes that of their potentials, and spectra wouldn't show it as it stands. Members can differ in their site and coverage, and their own records have the known errors."], "members": [{"member": "amorphous InGaZnO₄ with 6.9 OH per nm²", "note": "1s of surface O bonded to Ga, and to Ti of the species; its sort is unchecked against measurements", "r²SCAN": 0.53, "HSE06": 0.58, "PBEsol": 0.47}, {"member": "hydroxylated monoclinic HfO₂(-111), with 2.3 terminal OH and 2.3 bridging OH per nm²", "note": "4f7/2 of surface Hf bonded to 6 O, and to O of the species; its sort is unchecked against measurements", "r²SCAN": 0.07, "HSE06": 0.1, "PBEsol": 0.05}], "agreement": {"margin": 0.1, "all methods": {"on_each_member's_sign": {"agree": 1, "disagree": 0, "too_close_to_tell": 1}, "on_each_pair's_order": {"agree": 1, "disagree": 0}}, "HSE06 against r²SCAN": {"on_each_member's_sign": {"agree": 1, "disagree": 0, "too_close_to_tell": 1}, "on_each_pair's_order": {"agree": 1, "disagree": 0}, "mean_difference": 0.04, "mean_absolute_difference_as_percent_of_the_mean_size": 13.3, "mean_absolute_difference_in_changes_between_members_as_percent_of_their_mean_size": 4.3}, "PBEsol against r²SCAN": {"on_each_member's_sign": {"agree": 1, "disagree": 0, "too_close_to_tell": 1}, "on_each_pair's_order": {"agree": 1, "disagree": 0}, "mean_difference": -0.04, "mean_absolute_difference_as_percent_of_the_mean_size": 13.3, "mean_absolute_difference_in_changes_between_members_as_percent_of_their_mean_size": 8.7}}}]}